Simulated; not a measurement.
{"formula": "TlCrGeCl6", "space_group": "P312", "property": "band gap", "method": {"name": "HSE06, without phonons or spin–orbit coupling, but for the values that name the coupling", "program": "dft", "known_error": "In our tests on 44 magnetic insulators of 3d metals, HSE06 missed the measured gap, mostly an edge of absorption, by 0.7 eV on average, and was usually too wide."}, "notes": ["Whether the gap is direct is judged in the zone of the magnetic cell, which is twice as large as the crystal's primitive cell and folds its bands.", "Excitations within a partly filled d shell can absorb light far below this gap.", "That is with the moments along c, and is only an estimate, since a magnet's band edges may be other states in the two methods.", "The remaining notes are on the crystal's structure and ground state.", "r²SCAN+U+rVV10 can choose the wrong magnetic order, or give one to a crystal that really has none."], "values": {"band_gap_eV": 2.56, "gap_type": "indirect", "least_direct_gap_eV": 2.62, "band_gap_with_spin_orbit_eV": 2.53, "sizes_of_the_largest_moments_within_atomic_spheres_μB": {"Cr": 2.76}}, "structure": {"cell": {"a": 6.558, "c": 6.762}, "sites": [["Tl", "1a", 0, 0, 0], ["Cr", "1d", "1/3", "2/3", 0.5], ["Ge", "1f", "2/3", "1/3", 0.5], ["Cl", "6l", 0.0335, 0.3836, 0.2948]], "relaxed_in": "r²SCAN+U+rVV10 (U = 1 eV on Cr)", "starting_structure": "a calculated one from the Alexandria database"}, "ground_state": {"method": "r²SCAN+U+rVV10", "program": "dft", "energy_above_hull_meV_per_atom": 67, "band_gap_eV": 1.71, "band_gap_with_spin_orbit_eV": 1.68, "magnetic_order": "antiferromagnetic"}, "notes_on_the_results": {"notes": ["The gap with spin–orbit coupling is HSE06's, less the 0.03 eV that the coupling takes from the gap in r²SCAN+U+rVV10 on this structure."]}, "run_times": {"this_property": ["HSE06 single point with band energies (18 atoms, 18 k-points, bands at 6 k-points, spin-polarised): 3.4 min on 16 vCPUs (Intel Xeon)."]}}